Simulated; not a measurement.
{"formula": "BiScS3", "space_group": "R3c", "property": "electronic permittivity and Born charges", "method": {"name": "HSE06 perturbation theory, with the ions held, on the structure from r²SCAN", "program": "dft", "known_error": "In our tests of HSE06 on 19 crystals without moments, the electronic permittivity was typically 2% from the measured one, and at worst 35% too low."}, "notes": ["The indices and the reflectance, at normal incidence, hold well below the gap and above the vibrations, and the polarisability is by Clausius and Mossotti's relation. A single permittivity is a mean over directions, and the single index and the reflectance follow from the mean electronic permittivity. The principal indices are listed lowest first, and the birefringence is their spread.", "Tensors have x along a and y in the plane of a and b, and a Born tensor is that of the atom at its site's listed position, with a row for each direction of the field.", "The structure's stability wasn't tested in HSE06.", "The values leave out spin–orbit coupling.", "The remaining notes are on the crystal's structure and ground state.", "Without spin–orbit coupling, the gap in r²SCAN of a compound of Pb, Bi or Po can be far wider than the real one, as it is in PbTe and Bi₂Te₃.", "With spin–orbit coupling a gap in r²SCAN is usually too narrow, so it needn't be nearer the real one than the gap without."], "values": {"electronic_permittivity": 8.62, "refractive_index": 2.94, "principal_refractive_indices": [2.879, 2.965, 2.965], "birefringence": 0.086, "reflectance_below_the_gap": 0.242, "electronic_polarisability_Å3_per_formula_unit": 20.6, "electronic_permittivity_tensor": [[8.79, 0, 0], [0, 8.79, 0], [0, 0, 8.29]], "born_charges_e": [{"site": "Bi", "mean": 5.37, "tensor": [[5.45, -1.06, 0], [1.06, 5.45, 0], [0, 0, 5.2]]}, {"site": "Sc", "mean": 4.18, "tensor": [[4.26, -0.06, 0], [0.06, 4.26, 0], [0, 0, 4.03]]}, {"site": "S", "mean": -3.18, "tensor": [[-2.93, -0.57, 1.4], [-0.25, -3.54, -0.23], [1.41, -0.47, -3.08]]}]}, "structure": {"cell": {"a": 6.83, "c": 17.834}, "sites": [["Bi", "6a", 0, 0, 0], ["Sc", "6a", 0, 0, 0.1996], ["S", "18b", 0.0614, 0.3481, 0.2727]], "relaxed_in": "r²SCAN", "starting_structure": "a calculated one, made by putting other elements into a structure from the Materials Project or the Crystallography Open Database and relaxing it with the learned potential PET-OMat"}, "ground_state": {"method": "r²SCAN", "program": "dft", "energy_above_hull_meV_per_atom": 38, "magnetic_order": "none"}, "run_times": {"this_property": ["HSE06 single point (10 atoms, 25 k-points): 13 s on 16 vCPUs (AMD EPYC).", "HSE06 DFPT permittivity and Born charges with their ground state (10 atoms, 25 k-points, further k-points of its own for the field's response): 56 s on 16 vCPUs (AMD EPYC).", "Together these used 18 vCPU-minutes."]}}